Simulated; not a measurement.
{"material": "amorphous SiO₂/largely crystalline HfO₂ with an oxide layer of 50% Ba and 50% La", "family": "dipole layers between amorphous silica and largely crystalline hafnia", "design": {"dopant": "Ba", "codopant": "La", "share": 50}, "added_cations_1e14_per_cm2": {"Ba": 3.63, "La": 3.63}, "method": "Learned potentials made this structure. NEP89 quenched the two films, and PET-MAD relaxed them, and then, with every mass set to 25 u, melted the middle of the stack at 5000 K, held it at 3200 K for 4.5 ps, cooled it to 1400 K in 9 ps and then to 100 K, and relaxed it. r²SCAN at 500 eV (PAW, Γ point, dipole correction) then relaxed it for up to 12 steps, towards 0.12 eV/Å. Atoms tagged 0 stayed where the potentials put them, and those tagged 2 moved as one body. The undoped stacks' and crystalline oxides' values were calculated beforehand in the DFT code, with the same PAW files. A threshold shift is the vacuum step of a blank, which is the same stack with a layer of HfO₂, less this stack's.", "check_against_measurements": "This method missed its check: for six elements, differences between mean shifts were 0.32 V off, where 0.25 was allowed and predicting no change gives 0.44. That supports a large change's direction, and not its size. The other quantities are unchecked. No measured shift was compared for Ba.", "limits": "There is no silicon channel, gate metal or fixed charge, and the layer was put at the interface by hand. The potentials have no explicit long-range electrostatics. PET-MAD's energies favour large dipoles more than r²SCAN's do, so it probably exaggerates differences between layers. The slab's free faces can set its gap. The melt's height is fixed by an assumed volume for each oxide, which the added thickness mostly repeats.", "note": "This is one small glass. Its step scatters from glass to glass by 0.6 to 1.2 V, depending on the layer, so only the mean of many is a prediction. A state's shares are as the DFT code divides it among the atoms, and another division would give other shares.", "zero_of_the_shifts": "The blank only adds HfO₂ to HfO₂, which should shift nothing, yet its vacuum step lies 0.26 ± 0.05 V from that of the stack with no layer, for an unknown cause. So the zero of these shifts is unsure by about that much, and those from the blank were mostly more negative than the measured ones.", "threshold_shift_of_all_cells_V": {"mean": -1.017, "standard_error": 0.071, "cells": 128, "mean_from_the_stack_with_no_layer": -0.752}, "r2SCAN": {"vacuum_step_hafnia_less_silica_eV": -1.587, "slab_gap_eV": 3.903, "highest_filled_state_shares": {"Si": 0.03, "O": 0.94, "Hf": 0.01, "Ba": 0.01, "La": 0.01}, "lowest_empty_state_shares": {"Si": 0.0, "O": 0.42, "Hf": 0.52, "Ba": 0.0, "La": 0.05}, "threshold_shift_V": 0.32, "largest_force_left_eV_per_angstrom": 0.076, "dopants": {"Ba": {"effective_coordination_number": 5.66, "oxygen_bond_angstrom": 2.71, "share_of_its_oxygens_on_Si": 0.48, "share_of_its_oxygens_on_Hf": 0.62}, "La": {"effective_coordination_number": 5.49, "oxygen_bond_angstrom": 2.423, "share_of_its_oxygens_on_Si": 0.32, "share_of_its_oxygens_on_Hf": 0.77}}, "Si_O_Si_bridges": 43, "oxygens_on_one_Si": 10, "O_O_bonds": 0}, "structure_from_the_learned_potentials": {"cell_angstrom": [10.5, 10.5, 30.0], "elements": "Si O Si O O O O O O Si O O Si O O O Si O O O Si O O O Si O O O O O Si O Si Si Si Si Si Si O O O O O Si Si O O O Si O O Si O Si Si O O Si O Si O O O O Si O O O O O Si O O O O Hf O O O O Hf O O Hf O Hf Hf O O O O O Hf O Hf O Hf O Hf Hf Hf O Hf O Hf O Hf O Hf O O Hf O O Hf O Hf O O O O O O Hf Hf Hf Hf O O O O Hf O O O O O O O O O Hf O O O Ba O La Ba O Ba Ba O O O La O O O La O La", "tags": "110101100111101110000000111110101111000111001001001010011001101110010001122221121222121211112112111212122211222112112211121112211222222211112212111111111111111111", "positions_angstrom": [[0.216, 3.249, 13.509], [7.764, 2.024, 10.65], [9.562, 9.841, 6.704], [0.504, 6.48, 11.642], [8.583, 8.67, 6.096], [1.585, 3.333, 12.582], [10.377, 4.853, 13.783], [3.155, 3.699, 8.259], [9.185, 4.072, 5.999], [4.108, 6.562, 11.057], [3.326, 10.219, 10.477], [1.282, 0.867, 11.894], [7.858, 7.604, 9.8], [2.905, 9.26, 7.991], [4.118, 7.846, 10.042], [5.945, 3.719, 9.988], [2.953, 8.925, 9.596], [1.441, 1.63, 7.694], [7.373, 2.01, 6.178], [2.531, 6.176, 7.709], [7.741, 3.559, 6.63], [5.068, 5.57, 7.988], [2.299, 7.861, 5.768], [6.284, 1.317, 8.45], [4.126, 0.544, 11.634], [3.61, 2.102, 11.338], [7.514, 6.026, 9.785], [5.544, 5.875, 11.46], [6.699, 2.686, 13.167], [8.574, 0.166, 7.72], [6.489, 9.32, 12.165], [7.752, 3.458, 8.286], [4.38, 7.47, 13.839], [6.916, 2.55, 9.354], [6.682, 5.008, 10.681], [7.889, 2.795, 12.11], [7.122, 0.737, 7.193], [2.515, 6.272, 6.091], [0.587, 4.054, 7.714], [10.341, 8.95, 12.136], [7.802, 4.42, 11.701], [3.369, 5.45, 10.14], [2.121, 0.061, 5.79], [1.067, 1.28, 6.126], [10.4, 6.356, 13.149], [4.037, 5.784, 5.614], [10.129, 0.573, 5.791], [1.522, 8.37, 10.121], [3.575, 5.255, 8.543], [0.416, 9.106, 7.215], [9.388, 2.648, 12.751], [7.108, 8.424, 6.794], [8.858, 6.892, 13.1], [5.492, 5.781, 6.428], [1.964, 9.177, 6.665], [9.455, 7.817, 9.886], [5.538, 8.378, 13.108], [1.657, 3.068, 8.431], [7.347, 8.009, 8.354], [1.918, 2.223, 11.394], [7.081, 8.419, 10.949], [6.373, 9.893, 6.635], [3.481, 6.933, 12.512], [1.382, 2.847, 9.999], [0.182, 7.934, 10.921], [0.985, 2.749, 5.416], [1.237, 5.369, 5.543], [5.68, 0.078, 11.496], [6.233, 7.219, 6.162], [6.572, 4.59, 6.102], [0.334, 4.105, 6.114], [7.683, 9.809, 13.12], [9.367, 6.732, 18.458], [2.323, 8.25, 22.763], [0.56, 3.317, 24.578], [4.072, 7.136, 23.05], [5.818, 5.73, 22.564], [0.373, 1.573, 20.784], [4.634, 9.496, 19.793], [7.576, 0.51, 24.515], [5.934, 0.569, 20.306], [4.068, 3.321, 24.576], [0.567, 0.508, 24.521], [4.066, 1.885, 23.052], [3.765, 0.364, 13.198], [0.572, 7.134, 23.056], [9.364, 6.02, 20.35], [7.564, 3.319, 24.574], [4.158, 7.317, 20.977], [7.976, 4.432, 20.438], [2.894, 1.006, 18.154], [7.265, 9.576, 20.461], [9.315, 4.469, 24.151], [9.416, 9.749, 18.174], [5.858, 4.453, 20.586], [2.311, 0.473, 22.566], [6.014, 7.964, 20.144], [0.572, 7.365, 14.228], [9.132, 8.772, 13.946], [2.314, 4.468, 24.152], [2.849, 8.074, 19.663], [5.816, 3.001, 22.756], [8.402, 8.2, 17.566], [4.065, 5.76, 24.518], [0.562, 1.883, 23.049], [4.078, 8.568, 24.578], [9.211, 2.828, 20.226], [7.756, 7.137, 20.959], [5.817, 4.47, 24.146], [7.572, 8.569, 24.576], [5.823, 8.253, 22.755], [6.927, 2.494, 17.262], [0.101, 4.375, 20.473], [9.315, 5.729, 22.571], [2.173, 4.744, 20.591], [0.319, 7.31, 20.956], [9.325, 9.721, 24.147], [9.326, 8.251, 22.763], [4.134, 1.523, 20.898], [4.015, 4.332, 21.121], [6.498, 8.091, 18.096], [0.577, 8.566, 24.584], [5.413, 3.472, 18.848], [3.754, 2.869, 17.881], [2.336, 1.078, 20.104], [7.568, 1.885, 23.045], [5.825, 9.718, 24.146], [2.172, 6.173, 19.304], [7.953, 1.472, 15.982], [5.82, 0.476, 22.564], [7.563, 5.762, 24.523], [7.572, 7.136, 23.051], [4.069, 0.51, 24.52], [2.313, 2.997, 22.766], [9.321, 0.476, 22.56], [2.308, 5.725, 22.568], [1.624, 9.668, 19.923], [3.432, 7.891, 17.812], [6.258, 0.946, 18.432], [8.836, 2.531, 18.35], [0.566, 5.758, 24.528], [2.324, 9.719, 24.152], [8.326, 7.96, 15.643], [9.314, 3.003, 22.758], [4.954, 2.155, 16.408], [4.303, 2.952, 13.98], [3.326, 4.497, 16.864], [1.737, 9.698, 13.428], [7.438, 5.188, 14.27], [2.313, 3.095, 19.434], [4.7, 9.951, 16.839], [1.641, 6.489, 16.483], [7.54, 1.847, 20.93], [5.808, 6.03, 19.471], [3.4, 8.337, 14.773], [9.744, 9.579, 20.544], [0.52, 2.549, 14.908], [5.032, 6.249, 14.695], [10.406, 10.002, 14.872], [10.021, 1.141, 16.494], [6.844, 4.423, 16.623], [5.234, 5.913, 17.202]]}, "structure_after_r2SCAN": {"cell_angstrom": [10.5, 10.5, 30.0], "elements": "Si O Si O O O O O O Si O O Si O O O Si O O O Si O O O Si O O O O O Si O Si Si Si Si Si Si O O O O O Si Si O O O Si O O Si O Si Si O O Si O Si O O O O Si O O O O O Si O O O O Hf O O O O Hf O O Hf O Hf Hf O O O O O Hf O Hf O Hf O Hf Hf Hf O Hf O Hf O Hf O Hf O O Hf O O Hf O Hf O O O O O O Hf Hf Hf Hf O O O O Hf O O O O O O O O O Hf O O O Ba O La Ba O Ba Ba O O O La O O O La O La", "tags": "110101100111101110000000111110101111000111001001001010011001101110010001122221121222121211112112111212122211222112112211121112211222222211112212111111111111111111", "positions_angstrom": [[0.13, 3.256, 13.523], [7.763, 2.024, 10.636], [9.562, 9.841, 6.704], [0.506, 6.407, 11.582], [8.583, 8.67, 6.096], [1.496, 3.314, 12.591], [10.31, 4.867, 13.784], [3.155, 3.699, 8.259], [9.185, 4.072, 5.999], [4.108, 6.579, 10.991], [3.219, 10.122, 10.571], [1.18, 0.874, 11.88], [7.857, 7.587, 9.784], [2.905, 9.26, 7.991], [4.166, 7.833, 9.946], [5.929, 3.712, 9.975], [2.951, 8.884, 9.576], [1.441, 1.63, 7.694], [7.373, 2.01, 6.178], [2.531, 6.176, 7.709], [7.741, 3.559, 6.63], [5.068, 5.57, 7.988], [2.299, 7.861, 5.768], [6.284, 1.317, 8.45], [4.051, 0.552, 11.627], [3.506, 2.085, 11.282], [7.475, 6.023, 9.773], [5.514, 5.868, 11.446], [6.589, 2.722, 13.084], [8.574, 0.166, 7.72], [6.444, 9.38, 12.059], [7.752, 3.458, 8.286], [4.335, 7.514, 13.686], [6.912, 2.549, 9.348], [6.661, 5.002, 10.673], [7.828, 2.798, 12.094], [7.122, 0.737, 7.193], [2.515, 6.272, 6.091], [0.587, 4.054, 7.714], [10.346, 8.897, 12.02], [7.792, 4.421, 11.68], [3.349, 5.444, 10.131], [2.121, 0.061, 5.79], [1.067, 1.28, 6.126], [10.343, 6.336, 13.062], [4.037, 5.784, 5.614], [10.129, 0.573, 5.791], [1.538, 8.244, 10.028], [3.575, 5.255, 8.543], [0.416, 9.106, 7.215], [9.31, 2.644, 12.779], [7.108, 8.424, 6.794], [8.807, 6.864, 12.931], [5.492, 5.781, 6.428], [1.964, 9.177, 6.665], [9.459, 7.739, 9.821], [5.497, 8.412, 12.965], [1.657, 3.068, 8.431], [7.347, 8.009, 8.354], [1.824, 2.22, 11.379], [7.092, 8.462, 10.891], [6.373, 9.893, 6.635], [3.406, 7.004, 12.388], [1.319, 2.871, 9.989], [0.198, 7.847, 10.834], [0.985, 2.749, 5.416], [1.237, 5.369, 5.543], [5.605, 0.123, 11.41], [6.233, 7.219, 6.162], [6.572, 4.59, 6.102], [0.334, 4.105, 6.114], [7.629, 9.884, 13.016], [8.886, 6.716, 18.17], [1.764, 8.319, 22.485], [0.001, 3.386, 24.3], [3.513, 7.205, 22.772], [5.259, 5.799, 22.286], [-0.167, 1.638, 20.514], [4.105, 9.54, 19.454], [7.017, 0.579, 24.237], [5.388, 0.618, 20.029], [3.509, 3.39, 24.298], [0.008, 0.577, 24.243], [3.507, 1.954, 22.774], [3.702, 0.415, 13.194], [0.013, 7.203, 22.778], [8.815, 6.068, 20.089], [7.005, 3.388, 24.296], [3.615, 7.399, 20.702], [7.427, 4.49, 20.169], [2.344, 1.06, 17.851], [6.701, 9.619, 20.22], [8.755, 4.538, 23.873], [8.89, 9.758, 17.914], [5.304, 4.498, 20.303], [1.751, 0.542, 22.288], [5.47, 8.009, 19.836], [0.47, 7.365, 14.149], [9.054, 8.76, 13.759], [1.755, 4.537, 23.873], [2.301, 8.136, 19.378], [5.257, 3.07, 22.478], [7.932, 8.193, 17.291], [3.506, 5.829, 24.24], [0.003, 1.952, 22.771], [3.519, 8.638, 24.3], [8.67, 2.891, 19.994], [7.213, 7.19, 20.666], [5.258, 4.539, 23.867], [7.013, 8.638, 24.298], [5.264, 8.322, 22.477], [6.472, 2.539, 17.042], [-0.44, 4.43, 20.236], [8.756, 5.798, 22.292], [1.641, 4.76, 20.355], [-0.258, 7.401, 20.683], [8.766, 9.79, 23.869], [8.766, 8.32, 22.485], [3.569, 1.548, 20.62], [3.476, 4.356, 20.903], [6.013, 8.12, 17.787], [0.018, 8.635, 24.306], [4.857, 3.456, 18.627], [3.235, 2.906, 17.576], [1.784, 1.142, 19.8], [7.008, 1.954, 22.767], [5.266, 9.787, 23.868], [1.611, 6.212, 19.106], [7.534, 1.596, 15.742], [5.26, 0.546, 22.286], [7.004, 5.831, 24.245], [7.013, 7.205, 22.772], [3.51, 0.579, 24.242], [1.754, 3.066, 22.488], [8.762, 0.545, 22.282], [1.749, 5.794, 22.29], [1.076, 9.735, 19.615], [2.862, 7.881, 17.547], [5.824, 0.96, 18.179], [8.378, 2.584, 18.115], [0.007, 5.827, 24.25], [1.764, 9.788, 23.874], [8.132, 7.927, 15.397], [8.755, 3.072, 22.48], [4.509, 2.183, 16.191], [4.197, 3.134, 13.82], [2.842, 4.541, 16.56], [1.686, 9.678, 13.368], [7.362, 5.226, 14.238], [1.781, 3.157, 19.136], [4.23, 10.001, 16.604], [0.9, 6.255, 16.501], [6.982, 1.91, 20.66], [5.236, 6.071, 19.19], [3.396, 8.378, 14.643], [9.189, 9.648, 20.283], [0.379, 2.602, 14.956], [4.964, 6.243, 14.469], [10.254, 10.002, 14.746], [9.592, 1.146, 16.298], [6.346, 4.466, 16.441], [4.685, 6.012, 16.887]]}, "run_times": ["melt and quench of 2 cells with the learned potential PET-MAD, 64 runs (162 atoms): 1,986 to 5,332 s each on 4 vCPUs (AMD EPYC, Intel Xeon).", "r²SCAN relaxation, 128 runs (162 atoms): 138 to 1,000 s each on 16 vCPUs (AMD EPYC, Intel Xeon).", "HSE06 single point, 4 runs (162 atoms): 457 to 751 s each on 16 vCPUs (AMD EPYC)."]}